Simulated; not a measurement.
{"formula": "Pt2Si", "space_group": "P-62m", "property": "Seebeck coefficient against doping and temperature", "of": {"carriers": "holes"}, "method": {"name": "Boltzmann equation at a constant relaxation time, on HSE06's bands with spin–orbit coupling, as our own script fitted them to its levels and r²SCAN's", "program": "The DFT code and BoltzTraP2 26.3.1", "known_error": "In our tests on five undoped semimetals at 300 K, it had the wrong sign in two, and missed the measured coefficients by 8 to 79 μV/K, while it gave another, Fe₂VAl, a false gap of about 1 eV. In later tests with the DFT code on ScAs and WSi₂, whose bands overlap by over 1 eV, it had the right signs, and missed their small coefficients by up to 7 μV/K. Our only test on a doped crystal whose bands overlap by over 0.1 eV in r²SCAN was Cu₃SbSe₄, which is really a semiconductor, and there it missed measured coefficients by up to 370 μV/K."}, "notes": ["Each mass is that of one parabolic band with as many holes and the same conductivity or Seebeck coefficient. Those are of the holes alone, and count the undoped crystal's own among them.", "The values without an axis are for grains of all orientations side by side.", "While one sign of carrier conducts, the coefficient depends on how the relaxation time changes with energy, and not on its length. The second set of values has scattering in proportion to the density of states, which in doped crystals missed measurements by more, nearly always falling short, and sometimes had the wrong sign. Among undoped semimetals it had the measured sign in CoSi, NbP, NbAs, TaAs and ScAs, but on r²SCAN's bands not in Fe₂VAl.", "Doping only moves the Fermi level in the static crystal's bands, which is crude at 10²¹ per cm³. Phonon drag and polarons are left out, and whether the crystal can be so doped or so heated isn't calculated.", "The remaining notes are on the crystal's structure and ground state.", "A real form can lie above another if it is made at high pressure or temperature. DFT can also misrank two forms, as r²SCAN puts rutile above anatase, and hcp Co above bcc."], "caution": "Some of these results are doubtful; see the notes after them.", "structure": {"cell": {"a": 6.473, "c": 3.612}, "sites": [["Pt", "3f", 0.3814, 0, 0], ["Pt", "3g", 0.7238, 0, 0.5], ["Si", "1a", 0, 0, 0], ["Si", "2d", "1/3", "2/3", 0.5]], "relaxed_in": "r²SCAN", "starting_structure": "a calculated one from the Materials Project"}, "values": {"net_doping_per_cm3": [1e+18, 1e+19, 1e+20, 1e+21], "seebeck_coefficient_microvolt_per_K": {"300 K": [8, 8, 8, 7], "600 K": [15, 15, 15, 14], "900 K": [21, 21, 21, 20]}, "seebeck_coefficient_with_scattering_by_density_of_states_microvolt_per_K": {"300 K": [2, 1, 1, 0], "600 K": [1, 1, 1, -1], "900 K": [-4, -4, -4, -4]}, "seebeck_coefficient_by_axis_microvolt_per_K": {"a": {"300 K": [4, 4, 4, 4], "600 K": [8, 8, 8, 8], "900 K": [10, 10, 10, 12]}, "c": {"300 K": [12, 12, 12, 10], "600 K": [25, 25, 24, 20], "900 K": [35, 35, 34, 29]}}, "conductivity_over_relaxation_time_1e18_per_ohm_m_s": {"300 K": [290, 290, 290, 320], "600 K": [290, 290, 290, 320], "900 K": [290, 290, 290, 320]}, "conductivity_over_relaxation_time_by_axis_1e18_per_ohm_m_s": {"a": {"300 K": [240, 240, 240, 260], "600 K": [240, 240, 250, 260], "900 K": [250, 250, 250, 260]}, "c": {"300 K": [390, 390, 390, 440], "600 K": [380, 380, 390, 440], "900 K": [380, 380, 390, 430]}}, "undoped_seebeck_coefficient_microvolt_per_K": {"300 K": 8, "600 K": 15, "900 K": 21}, "undoped_seebeck_coefficient_with_scattering_by_density_of_states_microvolt_per_K": {"300 K": 2, "600 K": 1, "900 K": -4}, "undoped_seebeck_coefficient_by_axis_microvolt_per_K": {"a": {"300 K": 4, "600 K": 8, "900 K": 10}, "c": {"300 K": 12, "600 K": 25, "900 K": 35}}, "undoped_conductivity_over_relaxation_time_1e18_per_ohm_m_s": {"300 K": 290, "600 K": 290, "900 K": 290}, "undoped_conductivity_over_relaxation_time_by_axis_1e18_per_ohm_m_s": {"a": {"300 K": 240, "600 K": 240, "900 K": 250}, "c": {"300 K": 390, "600 K": 380, "900 K": 380}}, "undoped_carriers_of_each_sign_per_cm3": {"300 K": 1.7e+21, "600 K": 1.7e+21, "900 K": 1.8e+21}, "fermi_level_below_the_valence_band_top_eV": {"300 K": [0.46, 0.46, 0.47, 0.55], "600 K": [0.46, 0.46, 0.46, 0.55], "900 K": [0.45, 0.45, 0.46, 0.54]}, "conductivity_mass_in_electron_masses": {"300 K": [0.3, 0.3, 0.3, 0.33], "600 K": [0.3, 0.3, 0.31, 0.34], "900 K": [0.32, 0.32, 0.32, 0.35]}, "seebeck_mass_in_electron_masses": {"300 K": [1.0, 1.0, 1.0, 1.0], "600 K": [1.1, 1.1, 1.1, 1.0], "900 K": [1.1, 1.1, 1.1, 1.1]}, "highest_power_factor_over_relaxation_time_1e10_W_per_m_K2_s": {"300 K": 1.7, "600 K": 6.6, "900 K": 13}, "doping_at_that_power_factor_per_cm3": {"300 K": 1e+17, "600 K": 1e+17, "900 K": 3e+20}, "seebeck_coefficient_at_that_power_factor_microvolt_per_K": {"300 K": 8, "600 K": 15, "900 K": 21}, "overlap_of_these_bands_eV": 1.78}, "ground_state": {"method": "r²SCAN", "program": "dft", "energy_above_hull_meV_per_atom": 122, "magnetic_order": "none"}, "notes_on_the_results": {"notes": ["The bands are r²SCAN's, corrected by a fit to HSE06's own levels at 63 k-points. Near the edges the fit misses a point that is left out of it by about 17 meV, on average.", "The bands have an overlap of 1.78 eV, against an overlap of 1.49 eV in r²SCAN with spin–orbit coupling. A narrow gap or an overlap can change much with the method, and these results with it.", "Within 0.3 eV of their top, the valence bands have maxima at a point near k = (0.46, 0, 0.19) (6 valleys, with one spin) and at a point near k = (0.43, 0, 0.19) (12 valleys, with one spin, 0.22 eV lower). Here k is in the reciprocal axes of the conventional cell. Valleys with a barrier of under 15 meV between them count as one. Where the coupling parts the spins, a valley that is named for a point may lie beside it.", "BoltzTraP2 interpolated the bands from 716 k-points that symmetry leaves distinct, and misses further points in and around the overlap by about 8 meV.", "If the real crystal has a gap, even HSE06 may leave it too narrow or closed, since the structure was relaxed without one, which can move the bonds that set it.", "The undoped crystal's own electrons and holes change the coefficient by 10 μV/K or more up to 10²¹ per cm³ at 300 K, up to 10²¹ at 600 K and up to 10²¹ at 900 K, and the second set's often at heavier doping and lower temperature too. Those values hang on the overlap, and on giving electrons and holes the same relaxation time.", "The undoped values hang on the overlap, and the coefficient above all on the assumption that electrons and holes have the same relaxation time. At 900 K the two sets disagree even in its sign, so the bands alone don't settle it.", "The highest power factor is sought among the dopings of 10¹⁷ to 10²¹ per cm³ that give the coefficient the carriers' own sign, and leave the Fermi level within 0.5 eV of the overlap. At 300 and 600 K it is still rising at one of those limits. At 300, 600 and 900 K its coefficient is under 100 μV/K in size, so the carriers' own conduction of heat would leave a poor thermoelectric.", "The remaining notes are on the crystal's structure and ground state.", "The crystal lies 122 meV per atom above another structure of this formula, a measured one (COD 1539010) in space group I4/mmm."]}, "run_times": {"this_property": ["r²SCAN+SOC single point with band energies, 12 runs (9 atoms, 588 k-points): from 15 s (bands at 9 k-points) to 39 s (bands at 97 k-points) on 16 vCPUs (AMD EPYC), summing to 5.8 min.", "Gaussian-process model of a hybrid's correction to the bands, 5 runs: 1 to 2 s each on 4 vCPUs (AMD EPYC), summing to 9 s.", "HSE06+SOC single point with band energies, 4 runs (9 atoms, 45 k-points, light settings): from 3.6 min (bands at 12 k-points) to 6.2 min (bands at 18 k-points) on 16 vCPUs (AMD EPYC), summing to 20 min.", "BoltzTraP2, band interpolation and Boltzmann transport (9 atoms, 24 bands, 716 irreducible k-points): 38 s on 4 vCPUs (AMD EPYC).", "BoltzTraP2, band interpolation and search for valleys (9 atoms, 24 bands, 716 irreducible k-points): 28 s on 4 vCPUs (AMD EPYC).", "Together these used 6.9 vCPU-hours."]}}